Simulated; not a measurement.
{"formula": "ZrCoNi4", "space_group": "F-43m", "property": "optical response and colour of a metal", "method": {"name": "r²SCAN", "program": "dft", "known_error": "In our tests on 21 metals, its reflectance near 633 nm missed the measured one by 4 percentage points in the median, but by 19 to 28 in copper, TiN and AuAl₂, and in an earlier test by 38 in VN."}, "notes": ["The spectrum is that of independent particles, without local fields or spin–orbit coupling. The free electrons' damping isn't calculated, but taken as 0.1 eV. The transitions between bands are smeared by 0.1 eV, and their lifetimes, which would smooth peaks and dips, are left out.", "A reflectance is a flat surface's at normal incidence, and the colour is that of its mirror reflection in daylight. They and ε are means over polarisations. The film is free-standing and has that mean ε, and the sunlight is AM1.5G. The sphere is far smaller than the wavelength, and a value for a range is a mean over photon energy. The dip is the lowest clear local minimum from 390 to 750 nm, and its place is only rough.", "These are the figures of the magnetic order that is given, and can change much with that order. The plasma energy and colour can be far off if the moments are false.", "The lowest plasmon is taken as the first energy at which ε₁ rises through zero with an ε₂ under 2, or under 5 if that zero is sharp. The strongest peak of energy loss can lie far higher. Over 8 eV ε₁ often grazes zero, so the plasmon can be many eV wide, and another zero could have counted. Its energy hasn't been tested against measurement.", "The remaining notes are on the crystal's structure and ground state.", "r²SCAN puts the magnetic metals Cr, Fe and Co too low in energy beside many of their compounds, so one that has been made can seem unstable, most of all where that element is among its competing phases.", "r²SCAN can give a metal moments that are too large, or that the real one lacks, and can choose the wrong order."], "values": {"unscreened_plasma_energy_of_free_electrons_eV": 3.37, "lowest_plasmon_eV": 9.66, "interband_onset_eV": null, "reflectance_percent": {"450 nm": 51, "550 nm": 59, "633 nm": 67, "650 nm": 68}, "permittivity_at_633_nm": {"ε1": -12, "ε2": 22}, "dip_in_reflectance": {"wavelength_nm": 410, "reflectance_percent": 46}, "interband_ε2": {"0.5 eV": 95, "0.75 eV": 76, "1 eV": 66, "1.25 eV": 46, "1.5 eV": 35, "2 eV": 20, "3 eV": 14, "5 eV": 8.9}, "plasmonic_quality_−ε1/ε2_at_633_nm": 0.53, "colour_CIELAB": {"L*": 82, "a*": 3, "b*": 9, "C*": 9}, "sunlight_absorbed_by_an_opaque_piece_percent": 36, "daylight_through_a_10_nm_film_percent": 24, "absorption_of_a_small_sphere_in_water_um2_per_um3": {"400 to 700 nm": 16, "700 to 1350 nm": 3.4}, "mean_interband_ε2_from_800_to_2500_nm": 62}, "structure": {"cell": {"a": 6.672}, "sites": [["Zr", "4a", 0, 0, 0], ["Co", "4c", 0.25, 0.25, 0.25], ["Ni", "16e", 0.6239, 0.6239, 0.6239]], "relaxed_in": "r²SCAN", "starting_structure": "a calculated one from the Alexandria database"}, "ground_state": {"method": "r²SCAN", "program": "dft", "energy_above_hull_meV_per_atom": 29, "magnetic_order": "ferromagnetic"}, "notes_on_the_results": {"notes": ["The mean ε₁ first rises through zero at 0.32 eV, but with an ε₂ of 104 that is too damped to count as a plasmon. The lowest zero that is sharp, or has little loss, is the plasmon at 9.66 eV.", "Up to 8 eV, the mean ε₂ of the transitions between bands has a local peak of 95 at 0.5 eV. It is already over 1 at 0.3 eV, the lowest energy that is looked at, so no onset is given. A clear window, in which it stays under 1 just above the plasmon, is looked for only where the plasmon lies under 5 eV.", "The absorption of a small sphere of it in water has no strong, clear peak between 0.5 and 5 eV, but rises to 60 μm² per μm³ by 5 eV. The sphere's plasmon needs ε₁ near −3.5 and a small ε₂."]}, "run_times": {"this_property": ["r²SCAN single point with independent-particle optics (6 atoms, 12×12×12 k-mesh, 108 bands, k·p interpolation between the k-points, spin-polarised): 2.2 min on 4 vCPUs (AMD EPYC)."]}}